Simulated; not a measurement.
{"formula": "CaLa2CrO6", "space_group": "P-1", "property": "band gap and magnetic moments under pressure", "method": {"name": "r²SCAN+U (U = 1 eV on Cr), from cells of slightly less and more volume with the shape and atoms relaxed, at 0 K", "program": "dft", "known_error": "In our tests of r²SCAN on nine mostly stiff crystals without moments, the gap's dE/d ln V was on average 1.0 eV from the measured one and its dE/dP 7 meV per GPa, though a soft crystal's error per GPa can be many times that, and those tests say nothing of a magnet's slopes."}, "notes": ["The remaining notes are on the crystal's structure and ground state.", "r²SCAN+U can choose the wrong magnetic order, or give one to a crystal that really has none.", "With a U, an order of the d orbitals can distort a crystal far more than it really does."], "caution": "Some of these results are doubtful; see the notes after them.", "structure": {"cell": {"a": 5.549, "b": 5.674, "c": 5.761, "alpha": 91.7, "beta": 118.74, "gamma": 118.54}, "sites": [["Ca", "1a", 0, 0, 0], ["La", "2i", 0.4906, 0.2494, 0.7283], ["Cr", "1g", 0, 0.5, 0.5], ["O", "2i", 0.1161, 0.808, 0.3412], ["O", "2i", 0.1283, 0.3397, 0.3283], ["O", "2i", 0.4467, 0.7196, 0.828]], "relaxed_in": "r²SCAN+U (U = 1 eV on Cr)", "starting_structure": "a calculated one from the Alexandria database"}, "values": {"gap_slope_with_pressure_meV_per_GPa": -3.2, "gap_slope_with_log_volume_eV": 0.45, "least_direct_gap_slope_with_log_volume_eV": 0.39, "log_moment_slope_with_log_volume": 0.36, "hydrostatic_bulk_modulus_GPa": 142}, "ground_state": {"method": "r²SCAN+U", "program": "dft", "energy_above_hull_meV_per_atom": 56, "band_gap_eV": 0.93, "magnetic_order": "antiferromagnetic"}, "notes_on_the_results": {"notes": ["With 2% less and more volume (steps of 0.02 in ln V), and the shape and atoms relaxed, in the same magnetic order, the pressure changes by +2.98 and −2.70 GPa, which is a bulk modulus of 142 GPa. Each 1% of volume changes a by 0.36%, b by 0.38% and c by 0.19%, and the angles too.", "The r²SCAN+U gap changes by −9 meV when squeezed and by +9 meV when stretched, so dE/d ln V is 0.45 eV and dE/dP is −3.2 meV per GPa.", "The least direct gap changes by −8 meV when squeezed and by +8 meV when stretched, so its dE/d ln V is 0.39 eV and its dE/dP is −2.8 meV per GPa.", "The integral of the spin density's size, which is 0.23 μB per atom, changes by −0.70% when squeezed and by +0.75% when stretched, so d ln m/d ln V is 0.36.", "A slope of under 1 eV in the volume is within the method's error, so even its sign is unsure.", "The remaining notes are on the crystal's structure and ground state.", "The crystal's relaxation began in space group R-3 with 10 atoms in the primitive cell, and didn't keep that symmetry.", "In our tests on oxides of tetravalent or pentavalent Cr, so narrow a gap in r²SCAN with a U was typically a quarter of HSE06's. So it may be several times too narrow, though the only one that we could set against measurement was too wide."]}, "run_times": {"this_property": ["r²SCAN+U relaxation in a fixed cell, 11 runs (20 atoms, 150 k-points, spin-polarised): from 47 s (3 steps) to 93 s (5 steps) on 16 vCPUs (AMD EPYC), summing to 13 min.", "r²SCAN+U single point with band energies, 3 runs (20 atoms, 150 k-points, bands at 83 k-points, spin-polarised): 39 to 45 s each on 16 vCPUs (AMD EPYC), summing to 2.1 min.", "Together these used 3.9 vCPU-hours."]}}